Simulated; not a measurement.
{"formula": "CaW2O6", "space_group": "P1", "property": "electric field gradients and quadrupole couplings", "method": {"name": "r²SCAN+U (U = 3 eV on W)", "program": "dft", "known_error": "In our tests on 74 crystals, none a known magnet or with a U, 83 quadrupole couplings lay typically 10% from the measured ones, but small ones can be far off, and in four salts with nearly degenerate d orbitals Fe's Mössbauer splittings were mostly 1.6 to 3 times too large."}, "notes": ["The gradients are for atoms at rest. Vzz is the tensor's principal value of largest size. A coupling is the size of eQVzz/h, for the isotope's tabulated quadrupole moment Q (Stone, IAEA, INDC(NDS)-0833, 2021). A site's number counts its element's sites in the structure's order.", "Spin–orbit coupling is left out, which can move the gradients at and beside W. In our tests it moved some heavy elements' by next to nothing, and Bi's in Bi₂Se₃ by over half.", "We haven't compared a gradient at W1, W2, W3 and W4 with measurement, so the known error doesn't cover it.", "The gradients are those of the magnetic state, whose order, uneven filling of the orbitals or slight distortion can give a site a gradient or an asymmetry that the structure's symmetry forbids. Where it makes a site's atoms differ, the largest is given. An NQR line leaves out the hyperfine field of that order, which would split it.", "The remaining notes are on the crystal's structure and ground state.", "The gap in r²SCAN+U may be too narrow, but a U on Mo or W can also open a gap in a crystal that is really a metal.", "The magnetic orders were compared without spin–orbit coupling, which is strong on W, and can change which is lowest.", "r²SCAN+U can choose the wrong magnetic order, or give one to a crystal that really has none."], "caution": "Some of these results are doubtful; see the notes after them.", "structure": {"cell": {"a": 5.414, "b": 5.491, "c": 7.646, "alpha": 89.91, "beta": 90.08, "gamma": 89.99}, "sites": [["Ca", "1a", 0, 0, 0], ["Ca", "1a", 0.4984, 0.4232, 0.4998], ["W", "1a", 0.4887, 0.9564, 0.7489], ["W", "1a", 0.4904, 0.9612, 0.2492], ["W", "1a", 0.9884, 0.4695, 0.2487], ["W", "1a", 0.9897, 0.4641, 0.7498], ["O", "1a", 0.0604, 0.4743, 0.4964], ["O", "1a", 0.2023, 0.7524, 0.2111], ["O", "1a", 0.2061, 0.7513, 0.7887], ["O", "1a", 0.2746, 0.235, 0.2205], ["O", "1a", 0.2762, 0.2298, 0.7813], ["O", "1a", 0.4307, 0.9766, 0.5033], ["O", "1a", 0.5643, 0.948, 0.997], ["O", "1a", 0.6924, 0.6824, 0.7098], ["O", "1a", 0.6962, 0.6838, 0.2901], ["O", "1a", 0.7664, 0.1808, 0.723], ["O", "1a", 0.7669, 0.1872, 0.2792], ["O", "1a", 0.9345, 0.4529, 0.0035]], "relaxed_in": "r²SCAN+U (U = 3 eV on W)", "starting_structure": "a calculated one from the Materials Project"}, "values": {"sites": {"Ca1": {"Vzz_1e21_V_per_m2": -1.71, "asymmetry": 0.98, "isotope": "43Ca", "quadrupole_coupling_size_MHz": 1.68, "highest_NQR_line_MHz": 0.323}, "Ca2": {"Vzz_1e21_V_per_m2": -1.69, "asymmetry": 0.84, "isotope": "43Ca", "quadrupole_coupling_size_MHz": 1.67, "highest_NQR_line_MHz": 0.33}, "W1": {"Vzz_1e21_V_per_m2": -13.2, "asymmetry": 0.4}, "W2": {"Vzz_1e21_V_per_m2": -10.8, "asymmetry": 0.3}, "W3": {"Vzz_1e21_V_per_m2": -13.0, "asymmetry": 0.64}, "W4": {"Vzz_1e21_V_per_m2": -13.0, "asymmetry": 0.18}, "O1": {"Vzz_1e21_V_per_m2": -3.24, "asymmetry": 0.99, "isotope": "17O", "quadrupole_coupling_size_MHz": 2.01, "highest_NQR_line_MHz": 0.532}, "O2": {"Vzz_1e21_V_per_m2": 4.4, "asymmetry": 0.66, "Vzz_axis": "towards a neighbouring W", "isotope": "17O", "quadrupole_coupling_size_MHz": 2.72, "highest_NQR_line_MHz": 0.762}, "O3": {"Vzz_1e21_V_per_m2": 4.33, "asymmetry": 0.86, "Vzz_axis": "towards a neighbouring W", "isotope": "17O", "quadrupole_coupling_size_MHz": 2.68, "highest_NQR_line_MHz": 0.725}, "O4": {"Vzz_1e21_V_per_m2": -4.52, "asymmetry": 0.74, "Vzz_axis": "at 79° to its shortest bond (to W)", "isotope": "17O", "quadrupole_coupling_size_MHz": 2.8, "highest_NQR_line_MHz": 0.773}, "O5": {"Vzz_1e21_V_per_m2": -4.03, "asymmetry": 0.8, "Vzz_axis": "at 77° to its shortest bond (to W)", "isotope": "17O", "quadrupole_coupling_size_MHz": 2.49, "highest_NQR_line_MHz": 0.682}, "O6": {"Vzz_1e21_V_per_m2": -3.95, "asymmetry": 0.89, "Vzz_axis": "at 80° to its shortest bond (to W)", "isotope": "17O", "quadrupole_coupling_size_MHz": 2.45, "highest_NQR_line_MHz": 0.659}, "O7": {"Vzz_1e21_V_per_m2": 4.24, "asymmetry": 0.78, "Vzz_axis": "along c (towards a neighbouring W)", "isotope": "17O", "quadrupole_coupling_size_MHz": 2.62, "highest_NQR_line_MHz": 0.72}, "O8": {"Vzz_1e21_V_per_m2": 3.77, "asymmetry": 0.64, "Vzz_axis": "towards a neighbouring W", "isotope": "17O", "quadrupole_coupling_size_MHz": 2.34, "highest_NQR_line_MHz": 0.656}, "O9": {"Vzz_1e21_V_per_m2": 4.2, "asymmetry": 0.71, "Vzz_axis": "towards a neighbouring W", "isotope": "17O", "quadrupole_coupling_size_MHz": 2.6, "highest_NQR_line_MHz": 0.721}, "O10": {"Vzz_1e21_V_per_m2": -4.34, "asymmetry": 0.87, "Vzz_axis": "at 82° to its shortest bond (to W)", "isotope": "17O", "quadrupole_coupling_size_MHz": 2.69, "highest_NQR_line_MHz": 0.726}, "O11": {"Vzz_1e21_V_per_m2": -4.26, "asymmetry": 0.84, "Vzz_axis": "at 81° to its shortest bond (to W)", "isotope": "17O", "quadrupole_coupling_size_MHz": 2.64, "highest_NQR_line_MHz": 0.717}, "O12": {"Vzz_1e21_V_per_m2": -3.2, "asymmetry": 0.38, "Vzz_axis": "at 81° to its shortest bond (to W)", "isotope": "17O", "quadrupole_coupling_size_MHz": 1.98, "highest_NQR_line_MHz": 0.579}}}, "ground_state": {"method": "r²SCAN+U", "program": "dft", "energy_above_hull_meV_per_atom": 101, "magnetic_order": "antiferromagnetic"}, "notes_on_the_results": {"notes": ["By Löwdin's projections, O10's p orbital along the axis of Vzz holds 1.72 electrons, and the two across it 1.63 each on average; O2's p orbital along the axis of Vzz holds 1.59 electrons, and the two across it 1.70 each on average; O4's p orbital along the axis of Vzz holds 1.72 electrons, and the two across it 1.63 each on average. These counts move charge from anions to cations, so they compare only between sites with like neighbours, and to about 0.03 electron. In our tests an imbalance of under 0.2 electron followed the gradient poorly.", "Where the asymmetry is near 1, Vzz's sign and axis say little.", "The remaining notes are on the crystal's structure and ground state.", "The crystal's structure is within 0.1 Å of space group Pmn2_1.", "The electrons with a U may settle in several states, and this is the lowest that a search found in this cell."]}, "run_times": {"this_property": ["r²SCAN+U single point with electric field gradients (36 atoms, 100 k-points, spin-polarised): 3.5 min on 16 vCPUs (AMD EPYC).", "r²SCAN+U single point (36 atoms, 100 k-points, spin-polarised): 4.9 min on 16 vCPUs (AMD EPYC).", "Together these used 2.2 vCPU-hours."]}}